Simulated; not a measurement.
{"formula": "BaSr2In2O6", "space_group": "I4/mmm", "property": "orbital make-up of the electronic states", "method": {"name": "r²SCAN, with Löwdin's projections of the states", "program": "our DFT code", "known_error": "In our tests on 61 crystals, our DFT code and VASP agreed within 0.05 eV on a centre and 1 point on a share nine times in ten, but another choice of orbitals often changes a share by 10 to 60% of itself, and typically moves a centre by 0.1 eV, or by 0.3 for an early metal's d and 0.7 for a metal's p."}, "notes": ["Our DFT code projects the states on free atoms' orbitals, made orthogonal by Löwdin's method, and our own script averages over energy, so counts and shares are approximate.", "A shell's centre is the mean energy of the middle 80% of its filled states, over all its element's atoms, and its marks are the means around their 10% and 90% points. Its count includes its share of the bonds, so a formally empty shell has one too.", "What a shell has below the lowest energy that is counted, as in the 2s bands of N, O and F, is left out, so its count can be short.", "Energies are from the valence-band top, and states are counted down to −12 eV, or −17 for Ba 5p and In 5s. A shell may have gaps between its marks, so its centre is a mean and needn't be a level. Weight in a distant band can pull a mark far out, and the centre too.", "The shares of the highest filled and the lowest empty state are means over any states that are degenerate with them. Those within 0.3 eV can differ, since a flatter band nearby can outweigh that state.", "The rest of the states lies in shells that aren't named, such as most elements' outer s, or in no orbital, as between the atoms. At the lowest empty state it is so large that the named shells are a poor description. Most metals' empty p shells aren't projected on, so their neighbours' counts and shares take in part of that weight.", "The empty d shells of Ba and Sr are projected on for the shares, and not for the counts.", "The d shells of Ba and Sr are wide enough to take in part of the neighbours' states, so their weight in the filled states can be too high.", "These states are calculated without spin–orbit coupling, which would split Ba 5p and In 5p.", "The remaining notes are on the crystal's structure and ground state.", "Another structure of this formula, one from the Materials Project in space group I4mm, lies 40 meV per atom below the crystal.", "The gap of an oxide of Zn, Cd, In or tetravalent Sn in r²SCAN is often half the real one."], "values": {"filled_shells": {"Ba 5p": {"electrons_per_atom": 5.9, "centre_eV": -10.65, "lower_mark_eV": -10.8, "upper_mark_eV": -9.4}, "In 5s": {"electrons_per_atom": 0.6, "centre_eV": -5.04, "lower_mark_eV": -7.0, "upper_mark_eV": -3.5}, "In 5p": {"electrons_per_atom": 0.8, "centre_eV": -2.8, "lower_mark_eV": -4.6, "upper_mark_eV": -1.5}, "O 2p": {"electrons_per_atom": 5.2, "centre_eV": -1.59, "lower_mark_eV": -3.7, "upper_mark_eV": -0.7}}, "shares_within_0.3_eV_of_the_valence_band_top_percent": {"O 2p": 93, "the rest": 6}, "shares_within_0.3_eV_of_the_conduction_band_bottom_percent": {"In 5s": 24, "O 2p": 18, "Ba 5d": 11, "In 5p": 9, "Sr 4d": 2, "the rest": 37}, "shares_of_the_highest_filled_state_percent": {"O 2p": 93, "the rest": 7}, "shares_of_the_lowest_empty_state_percent": {"In 5s": 25, "O 2p": 13, "Ba 5d": 10, "In 5p": 8, "the rest": 45}}, "structure": {"cell": {"a": 4.158, "c": 20.991}, "sites": [["Ba", "2a", 0, 0, 0], ["Sr", "4e", 0, 0, 0.1842], ["In", "4e", 0, 0, 0.3939], ["O", "4e", 0, 0, 0.2962], ["O", "8g", 0, 0.5, 0.0875]], "relaxed_in": "r²SCAN", "starting_structure": "a calculated one from the Open Quantum Materials Database"}, "ground_state": {"method": "r²SCAN", "program": "our DFT code", "energy_above_hull_meV_per_atom": 86, "magnetic_order": "none"}, "notes_on_the_results": {"notes": ["The highest energy at which Ba 5p holds most of the states is −10.20 eV, and the next band begins 3.75 eV above that."]}, "run_times": {"this_property": ["Our DFT code, r²SCAN single point with density of states, 2 runs (11 atoms, 6×6×6 k-mesh, 14×14×14 k-mesh for the density of states): 16 s each on 16 vCPUs (AMD EPYC).", "Of these, the runs added for the analysis of the shells (methods run: r²SCAN) used 4.3 vCPU-minutes.", "Of these, the runs added for the analysis of the band edges (methods run: r²SCAN) used 4.3 vCPU-minutes.", "A calculation may also rest on runs that weren't added for it."]}}